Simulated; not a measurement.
{"title": "A matched pair for the selective deposition of Ru: Ru(tmm)(CO)₃, with BuSH as the inhibitor, on Cu(111) and on SiOCH", "precursor": "Ru(tmm)(CO)₃ [tricarbonyl(trimethylenemethane)ruthenium]", "inhibitor": "BuSH [butanethiol]", "co-reactant": "H₂ [hydrogen]", "series": ["Selective deposition: each precursor, after BuSH [butanethiol], on two surfaces. The first is bare Cu(111), and the second is methylated amorphous SiO₂ (a model of SiOCH), with 2.8 Si–CH₃ and 1.4 OH per nm²", "Selective deposition: Ru(tmm)(CO)₃ [tricarbonyl(trimethylenemethane)ruthenium], after each inhibitor, on two surfaces. The first is bare Cu(111), and the second is methylated amorphous SiO₂ (a model of SiOCH), with 2.8 Si–CH₃ and 1.4 OH per nm²"], "method": "Plane-wave PAW DFT, on periodic slabs. Learned potentials quenched any glass and proposed the poses and paths, and r²SCAN+rVV10 refined the lowest, so it gives the structures, bond lengths and charges. The other functionals' energies are single points on those structures, with hybrids only where the slab has a gap. A lower pose or path may exist, and only a few sorts of first reaction were searched. On a layer those were up to three sorts at what is left of the surface, and one attack on the inhibitor.", "known_errors": "Such calculations failed our test of whether they predict a measured selectivity. A kinetic rule, which we fixed beforehand, turned their energies into a call of growth on one surface, on the other, or with no selectivity. It was right for 22 of 50 published cases (44%), where always saying “no selectivity” is right for 25. Of the 25 selective cases it got 6 and had 3 backwards, and it called 9 of the other 25 selective. Where all the functionals agreed it was right for 19 of 38. On 24 further cases it got 11, as does that same guess. This tests the slabs, the energies and that rule together, and says nothing of any one energy's accuracy. The simpler comparisons of rates that are given here weren't tested themselves, and neither they nor the methods' agreement should be read as a forecast of whether or where a film grows. Each surface is one small, ideal patch, which is taken to stay as it is. A rate is that of the most reactive site that was found, however scarce, so a face with few such sites can seem as reactive as one with many. Steps, grain boundaries, dirt, later reactions, the precursor's decomposition in the gas and the growth of nuclei are left out, so a ratio of first steps' rates isn't a film's selectivity. This method's transition states missed our check against measurements: r²SCAN+rVV10 put 18 of 19, mostly of small molecules on silicon and metals, lower against the gas than experiments do, and was off by 0.38 eV on average (76% of their mean size, or 3.7 decades in a rate at 250 °C), and rev-vdW-DF2 by 0.30 eV (59%). A second check judged r²SCAN+rVV10's mean errors by pass marks that we fixed beforehand. Its measurements are mostly of small molecules, and its desorptions mostly of weakly bound ones, near 200 K. The 55 free-energy barriers to desorption from metals were 22% off, mostly too high, which passes, but is no better than guessing one value for all (rev-vdW-DF2 was 30% off, mostly too low, and misses). Without Au and Ag r²SCAN+rVV10's error is 32%, which would miss. The 31 on bare oxides and graphite were 18% off, which passes (rev-vdW-DF2 was 29% off, and misses). The 20 prefactors of desorption were 1.5 decades off, mostly too high, which only just passes, but is no better than guessing one value for all. The 16 free-energy barriers to a first reaction on metals were 26% off, mostly too low, which misses (rev-vdW-DF2 was 26% off, mostly too low, and misses). The 14 free-energy barriers to a layer's decomposition on metals were 51% off, mostly too high, which misses, and is no better than guessing one value for all (rev-vdW-DF2 was 50% off, and misses). The worst was four times too high, in a perfect layer that left its fragments no free site, and 3 more layers gave no value. The 10 chances that a precursor reacts at a collision were 4.2 decades off, too high in 8, which misses, and is no better than guessing one value for all (rev-vdW-DF2 was 4.0 decades off, too high in 8, and misses). About half of those references are our estimates from the dose that saturates a face, whereas the calculation is for its best site. The 12 chances that H₂ or CH₄ reacts at a collision with a metal were 1.6 decades off, too high in 12, which passes (rev-vdW-DF2 was 1.0 decades off, too high in 10, and passes). The 43 full layers' densities were 27% off, which misses. On metals the outcome was right for 42 of 43 molecules that react on heating, and 18 of 27 that leave whole, which misses. Another 5 of its slowest cases hadn't ended. No rate was checked for a precursor of Mo, Ru or Hf, on a native oxide, or for any precursor on a layer. The SiOCH slab may not be in its lowest form. ", "definitions": "Energies are electronic ones, in eV, with no zero-point term. A binding energy, a top and a reaction energy count from the surface and the molecule apart, and are negative where they lie lower. A reaction's top is its highest saddle, or what stands in for one, and its products may lie higher still. Its barrier is that top above the whole molecule's bound state, as it's given. No barrier was searched between that state and the gas or a path's start, so the desorption barrier is taken as the binding's size. A reaction's values are those of the site where its path was followed, and its product may lie lower at another. A table of the fastest reaction's rates takes each method's own fastest at each temperature. But on a layer each reaction's way in from the gas was followed too, and gives the top where it's the harder step. A layer's loss counts from the intact layer, with any co-reactant apart. It's that of one of the better-held molecules, so a weaker one may go sooner, and the last ones later. A method that has no value for it is given r²SCAN+rVV10's in the fates. Those and the uptakes are a freshly dosed layer's, before any co-reactant. A star marks what is bound to the surface, and ·H a molecule or ligand that has taken up a hydrogen.", "rates": {"about": "Rates are by transition-state theory, from each named method's energies on r²SCAN+rVV10's structures, with a value for each temperature. The spread is the range of the methods' logarithms. rev-vdW-DF2 and optB88-vdW are close kin, so their agreement shows little. Gases are ideal, with their translation, rigid rotation, symmetry number and spin. Calculated vibrations are r²SCAN+rVV10's harmonic ones, of the whole molecule and of the surface's light atoms that it engages. A small imaginary one counts as real, and any under 50 cm⁻¹ is raised to that. Estimated vibrations come from a rule of ours, which turns a gas's rigid motions into soft vibrations and is fitted to calculated ones, so their prefactors are only typical ones. On 919 calculated states, most of them outside that fit, it misses the free energy's thermal part by 12% on average (about 13-fold in a rate at 280 °C), and by far more with bulky ligands, so it's shifted to match a like calculated state where there is one. For a bulky precursor that is bonded or reacting on an insulator's layer, that shift instead comes from fits of ours to how tightly its structure is held, made on about 4,000 calculated states. With each face left out in turn, they miss those states' thermal part by 5% on average (about threefold in a rate at 250 °C). They're less sure in the most crowded states, and at a top that is no saddle. On a conductor's layer the same fits are used, and are less sure, since they were made on insulators. They're corrected there by half of their mean miss on the clean face, for that precursor or else for others. Every site is taken to cover 0.2 nm², to match the calculated one, to ignore its neighbours and to trap each molecule that strikes it while it's empty. Desorption follows from that by detailed balance. “At once” marks a constant over kT/h, about 10¹³ s⁻¹, where this theory fails and no spread is given. A reaction's rate is how fast an unreacted site is converted for good, if that were its only reaction. A product can fall back until its by-product leaves, or until a further step uses it up, which is assumed to take a second. Only the time that a site spends unreacted is counted, unless a reaction's note says otherwise, so a rate can exceed that step's. A layer's group that leaves as a molecule counts as lost only once it's in the gas. An H atom that splits off an arriving molecule on a metal is assumed not to return. The rate includes the wait for a molecule, so it can't exceed the collisions, and methods that all reach that limit may still differ on the barrier. Tunnelling, other conformers and a weakly bound molecule's free gliding are left out, so the spread isn't the whole error. These are single steps on an ideal face, and not rates of growth.", "celsius": [150, 250, 350], "pressures_Pa": {"precursor": 10, "inhibitor": 100, "co-reactant": 100}}, "surfaces": {"Cu(111)": {"is": "bare Cu(111)", "work_function_eV": {"r²SCAN+rVV10": 4.93}}, "SiOCH": {"is": "methylated amorphous SiO₂ (a model of SiOCH), with 2.8 Si–CH₃ and 1.4 OH per nm²", "note": "This is one patch of 1.5 nm² of one glass, whose sites differ from each other and from other patches'. It has strained small rings, and hollows about 5 Å deep. Its methyls are all on top, where a real low-k film also has them inside, and often pores.", "slab's_band_edges_from_the_vacuum_eV": {"r²SCAN+rVV10": {"highest_filled": -7.73, "lowest_empty": -1.43}, "HSE06-D3(BJ)": {"highest_filled": -8.57, "lowest_empty": -1.24}}}}, "precursor_on_the_clean_surfaces": {"Cu(111)": {"cell": "0.88 nm², 64 atoms before the gas, 4×4 k-points and 540 eV", "doubts": ["Some of these results are doubtful; see the notes after them."], "whole_molecule": {"held_by": "3 bonds between its C and the face's Cu and 3 bonds between its Ru and the face's Cu", "shortest_distances_Å": {"its C to the face's Cu": 1.97, "its Ru to the face's Cu": 2.8}, "its_most_stretched_bond": "Ru–C, by 7%", "bader_charge_of_the_bound_molecule_e": -0.49, "binding_energy_eV": {"r²SCAN+rVV10": -0.74, "rev-vdW-DF2": -0.19, "optB88-vdW": -0.2, "spread": "0.55 eV (74%)"}, "vibrations": "calculated", "desorption": {"log10_prefactor_per_second_at_250_C": 18.4, "log10_rate_constant_per_second": {"r²SCAN+rVV10": [10.4, 11.9, 12.9], "rev-vdW-DF2": ["at once", "at once", "at once"], "optB88-vdW": ["at once", "at once", "at once"]}}}, "fastest_reaction_by_r²SCAN+rVV10_at_250_C": {"equation": "Ru(tmm)(CO)₃ → Ru(tmm)(CO)₂* + CO*", "doubts": ["Its top is the highest structure on the lowest way through all that DFT's search calculated, and may be no true saddle.", "Some of these results are doubtful; see the notes after them."], "sort": "scission of its Ru–CO bond", "lengths_at_its_top_Å": {"Ru–C, parting": 2.1}, "bader_charge_of_the_gas's_atoms_at_its_end_e": -0.65, "reaction_energy_eV": {"r²SCAN+rVV10": -1.67, "rev-vdW-DF2": -1.08, "optB88-vdW": -1.12, "spread": "0.59 eV (35%)"}, "vibrations": "calculated", "log10_prefactor_per_second_at_250_C": 13.4, "notes_on_the_results": {"doubts": ["An approximate top stands in for its transition state, so its rate is rough. By r²SCAN+rVV10 at 250 °C its product mostly falls back, so its rate rests on the assumed further step, and would be higher if that is quicker, as when its parts move apart on the metal or one of them desorbs."]}}, "other_reactions": [{"equation": "Ru(tmm)(CO)₃ → Ru(CO)₃* + tmm*", "doubts": ["Some of these results are doubtful; see the notes after them."], "r²SCAN+rVV10": {"reaction_energy_eV": -1.66}, "notes_on_the_results": {"doubts": ["At 250 °C its product mostly falls back.", "One of its bonds parts where no saddle was located, so its saddle is that of another stage.", "Its saddle is very loose, or another motion's.", "On its path the molecule comes near its periodic image, so the values include that contact."]}}, {"equation": "Ru(tmm)(CO)₃ → C₇H₅O₃Ru* + H*, by C–H scission", "r²SCAN+rVV10": {"reaction_energy_eV": -0.54}}], "notes_on_the_results": {"doubts": ["The lowest pose, at -1.38 eV in r²SCAN+rVV10, has one of the molecule's own bonds open. It isn't taken as the bound molecule, as a reaction's path opens such a bond on its way. That can be easy, and a molecule that settles in that pose is held more firmly, and may face higher barriers, than is given."]}}, "SiOCH": {"cell": "1.45 nm², 109 atoms before the gas, 1×1 k-points and 540 eV", "whole_molecule": {"held_by": "1 hydrogen bond between its O and the face's H", "shortest_distances_Å": {"its O to the face's H": 2.1}, "bader_charge_of_the_bound_molecule_e": 0.0, "binding_energy_eV": {"r²SCAN+rVV10": -0.62, "rev-vdW-DF2": -0.55, "optB88-vdW": -0.78, "HSE06-D3(BJ)": -0.7, "ωB97M-V": -0.64, "spread": "0.23 eV (37%)"}, "vibrations": "calculated", "desorption": {"log10_prefactor_per_second_at_250_C": 17.4, "log10_rate_constant_per_second": {"r²SCAN+rVV10": [11.4, 12.6, "at once"], "rev-vdW-DF2": [12.3, "at once", "at once"], "optB88-vdW": [9.5, 11.0, 12.0], "HSE06-D3(BJ)": [10.5, 11.8, 12.7], "ωB97M-V": [11.2, 12.4, "at once"], "spread": [2.8, null, null]}}}, "fastest_reaction_by_r²SCAN+rVV10_at_250_C": {"equation": "O–H* + Ru(tmm)(CO)₃ → O–Ru(CO)₃(tmm·H)*", "doubts": ["Some of these results are doubtful; see the notes after them."], "sort": "addition of the face's O–H to its tmm ligand and its Ru", "lengths_at_its_top_Å": {"O–H, parting": 0.99, "H–C, forming": 1.87, "Ru–O, forming": 2.7}, "bader_charge_of_the_gas's_atoms_at_its_end_e": 0.73, "reaction_energy_eV": {"r²SCAN+rVV10": -0.94, "rev-vdW-DF2": -0.77, "optB88-vdW": -1.09, "HSE06-D3(BJ)": -0.95, "ωB97M-V": -1.05, "spread": "0.32 eV (34%)"}, "vibrations": "calculated", "log10_prefactor_per_second_at_250_C": 13.0, "notes_on_the_results": {"doubts": ["By r²SCAN+rVV10 at 250 °C its product mostly falls back, so its rate rests on the assumed further step, and would be higher if that is quicker.", "Its saddle is very loose, or another motion's.", "Its reaction energy is that of a lower form of the product, to which no way was calculated."]}}, "other_reactions": [{"equation": "Ru(tmm)(CO)₃ → Ru(tmm)(CO)₂* + CO", "r²SCAN+rVV10": {"reaction_energy_with_the_by_product_in_the_gas_eV": 1.17}}]}}, "inhibitor_on_the_clean_surfaces": {"Cu(111)": {"cell": "0.88 nm², 64 atoms before the gas, 4×4 k-points and 510 eV", "whole_molecule": {"held_by": "1 bond between its S and the face's Cu", "shortest_distances_Å": {"its S to the face's Cu": 2.34}, "bader_charge_of_the_bound_molecule_e": 0.05, "binding_energy_eV": {"r²SCAN+rVV10": -1.14, "rev-vdW-DF2": -0.9, "optB88-vdW": -1.0, "spread": "0.24 eV (21%)"}, "vibrations": "calculated", "desorption": {"log10_prefactor_per_second_at_250_C": 17.3, "log10_rate_constant_per_second": {"r²SCAN+rVV10": [4.6, 7.0, 8.7], "rev-vdW-DF2": [7.4, 9.3, 10.6], "optB88-vdW": [6.3, 8.4, 9.9], "spread": [2.8, 2.3, 1.9]}}}, "fastest_reaction_by_r²SCAN+rVV10_at_250_C": {"equation": "BuSH → SBu* + H*, by S–H scission", "doubts": ["Some of these results are doubtful; see the notes after them."], "sort": "scission of its S–H bond", "lengths_at_its_top_Å": {"S–H, parting": 1.67}, "bader_charge_of_the_gas's_atoms_at_its_end_e": -0.68, "reaction_energy_eV": {"r²SCAN+rVV10": -1.89, "rev-vdW-DF2": -1.42, "optB88-vdW": -1.44, "spread": "0.47 eV (25%)"}, "vibrations": "calculated", "log10_prefactor_per_second_at_250_C": 13.1, "notes_on_the_results": {"doubts": ["Its reaction energy is that of a lower form of the product, to which no way was calculated."]}}, "other_reactions": [{"equation": "BuSH → SH* + C₄H₉*", "doubts": ["Some of these results are doubtful; see the notes after them."], "r²SCAN+rVV10": {"reaction_energy_eV": -1.34}, "notes_on_the_results": {"doubts": ["At 250 °C its product mostly falls back.", "Its reaction energy is that of a lower form of the product, to which no way was calculated."]}}]}, "SiOCH": {"cell": "1.45 nm², 109 atoms before the gas, 1×1 k-points and 540 eV", "whole_molecule": {"held_by": "1 hydrogen bond between its S and the face's H and 1 hydrogen bond between its H and the face's O", "shortest_distances_Å": {"its S to the face's H": 2.22, "its H to the face's O": 2.27}, "bader_charge_of_the_bound_molecule_e": 0.06, "binding_energy_eV": {"r²SCAN+rVV10": -0.76, "rev-vdW-DF2": -0.75, "optB88-vdW": -0.96, "HSE06-D3(BJ)": -0.87, "ωB97M-V": -0.77, "spread": "0.21 eV (28%)"}, "vibrations": "calculated", "desorption": {"log10_prefactor_per_second_at_250_C": 16.9, "log10_rate_constant_per_second": {"r²SCAN+rVV10": [9.3, 10.8, 11.7], "rev-vdW-DF2": [9.4, 10.8, 11.8], "optB88-vdW": [6.8, 8.8, 10.1], "HSE06-D3(BJ)": [7.9, 9.6, 10.8], "ωB97M-V": [9.1, 10.6, 11.6], "spread": [2.6, 2.0, 1.7]}}}, "fastest_reaction_by_r²SCAN+rVV10_at_250_C": {"equation": "OH* + BuSH → SBu* + H₂O", "sort": "condensation of its S–H with the face's O–H group", "lengths_at_its_top_Å": {"S–H, parting": 1.76, "Si–O, parting": 1.8, "H–O, forming": 1.11, "Si–S, forming": 2.4}, "reaction_energy_with_the_by_product_in_the_gas_eV": {"r²SCAN+rVV10": 0.29, "rev-vdW-DF2": 0.25, "optB88-vdW": 0.14, "HSE06-D3(BJ)": 0.13, "ωB97M-V": 0.24, "spread": "0.16 eV (55%)"}, "desorption_barrier_of_the_by_product_eV": {"r²SCAN+rVV10": 0.32, "rev-vdW-DF2": 0.26, "optB88-vdW": 0.31, "HSE06-D3(BJ)": 0.26, "ωB97M-V": 0.28, "spread": "0.06 eV (19%)"}, "vibrations": "calculated and estimated", "log10_prefactor_per_second_at_250_C": 11.5}, "other_reactions": [{"equation": "BuSH → SBu* + H*, by S–H scission, opening one of the face's Si–O bonds", "r²SCAN+rVV10": {"reaction_energy_eV": -0.4}, "notes_on_the_results": {"doubts": ["At 250 °C its product mostly falls back."]}}]}}, "inhibitor_layers": {"Cu(111)": {"form": "a layer of C₄H₉S from BuSH, held by S–Cu bonds (BuSH → C₄H₉S* + ½ H₂)", "molecules_in_the_cell": 9, "molecules_per_nm2": 6.1, "height_Å": 7.9, "bonds_to_the_face": {"S–Cu": {"for_each_molecule": 3.0, "mean_Å": 2.31}}, "share_of_the_face_hidden_from_above": 0.97, "widest_opening_from_above_Å": 0.4, "widest_opening_with_one_missing_Å": 2.2, "energy_of_adding_the_first_eV": {"r²SCAN+rVV10": -1.59, "rev-vdW-DF2": -1.2, "optB88-vdW": -1.23, "spread": "0.39 eV (25%)"}, "loss_by_heat": {"equation": "C₄H₉S* → C₄H₉* + S*", "doubts": ["Some of these results are doubtful; see the notes after them."], "reaction_energy_eV": {"r²SCAN+rVV10": 1.39, "rev-vdW-DF2": 1.29, "optB88-vdW": 1.25, "spread": "0.14 eV (10%)"}, "vibrations": "calculated and estimated", "log10_rate_of_crossing_its_top_per_molecule_per_second": {"r²SCAN+rVV10": [-5.1, -1.6, 0.7], "rev-vdW-DF2": [-3.7, -0.5, 1.7], "optB88-vdW": [-3.4, -0.3, 1.9], "spread": [1.7, 1.3, 1.2]}, "notes_on_the_results": {"doubts": ["By r²SCAN+rVV10 at 250 °C its product mostly falls back, so its rate of crossing is an upper limit on its decomposing by this path.", "In C₄H₉S* → C₄H₉* + S* nothing was followed to the gas. Its products lie where the path ended, which may be far above their lowest places. So the molecule may decompose nearly as fast as it crosses that top."]}}, "loss_by_H₂": {"equation": "C₄H₉S* + H₂ → BuSH + H*", "reaction_energy_with_the_by_product_in_the_gas_eV": {"r²SCAN+rVV10": 1.69, "rev-vdW-DF2": 1.47, "optB88-vdW": 1.7, "spread": "0.23 eV (14%)"}, "the_same_with_the_product_settled_to_a_lower_form_which_the_rates_do_not_use_eV": {"r²SCAN+rVV10": 1.4, "rev-vdW-DF2": 1.22, "optB88-vdW": 1.45, "spread": "0.23 eV (16%)"}, "vibrations": "calculated", "notes_on_the_results": {"doubts": ["This is of H₂'s binding. No bound state of the whole molecule was found."]}}}, "SiOCH": {"no_layer": "No layer was built, since by r²SCAN+rVV10 the whole molecule leaves within a second even at 100 °C, and no reaction that was found would leave a lasting product within an hour at 1 kPa and up to 400 °C."}}, "precursor_on_a_full_layer": {"Cu(111)": {"note": "These take the layer as given, though r²SCAN+rVV10 doesn't show it to stay at 350 °C.", "cell": "1.48 nm², with 234 atoms in the slab and its layer, 2×2 k-points and a cutoff of 540 eV", "not_searched": ["The clean face's reaction Ru(tmm)(CO)₃ → C₇H₅O₃Ru* + H*, by C–H scission wasn't searched here."], "whole_molecule": {"held_by": "no bond or hydrogen bond, going by distances", "shortest_distances_Å": {"its O to an inhibitor's H": 2.73}, "height_of_its_Ru_above_the_undisturbed_layer's_highest_heavy_atom_Å": 4.0, "bader_charge_of_the_bound_molecule_e": -0.02, "binding_energy_eV": {"r²SCAN+rVV10": -0.31, "rev-vdW-DF2": -0.27, "optB88-vdW": -0.44, "spread": "0.17 eV (55%)"}, "vibrations": "estimated", "desorption": {"log10_rate_constant_per_second": {"r²SCAN+rVV10": ["at once", "at once", "at once"], "rev-vdW-DF2": ["at once", "at once", "at once"], "optB88-vdW": ["at once", "at once", "at once"]}}}}}, "precursor_on_a_layer_with_one_molecule_missing": {"Cu(111)": {"note": "These take the layer as given, though r²SCAN+rVV10 doesn't show it to stay at 350 °C.", "cell": "1.48 nm², with 220 atoms in the slab and its layer, 2×2 k-points and a cutoff of 540 eV", "not_searched": ["The clean face's reaction Ru(tmm)(CO)₃ → C₇H₅O₃Ru* + H*, by C–H scission wasn't searched here.", "The products of scission of its Ru–tmm bond didn't keep their bonds as DFT relaxed them."], "whole_molecule": {"held_by": "no bond or hydrogen bond, going by distances", "shortest_distances_Å": {"its H to an inhibitor's H": 2.27}, "height_of_its_Ru_above_the_undisturbed_layer's_highest_heavy_atom_Å": 1.9, "bader_charge_of_the_bound_molecule_e": -0.02, "binding_energy_eV": {"r²SCAN+rVV10": -0.56, "rev-vdW-DF2": -0.48, "optB88-vdW": -0.76, "spread": "0.28 eV (50%)"}, "vibrations": "estimated", "desorption": {"log10_rate_constant_per_second": {"r²SCAN+rVV10": [12.2, "at once", "at once"], "rev-vdW-DF2": ["at once", "at once", "at once"], "optB88-vdW": [9.8, 11.3, 12.3]}}}}}, "comparison": {"about": "These are calculated steps on ideal slabs, and no forecast of whether or where a film grows, even where the methods agree. A rule that we built on such steps called 22 of 50 published cases of selective deposition rightly (44%), where always saying “no selectivity” gets 25. What follows comes from the same states as the rates above. The precursor's uptake is how often an empty site gains it for at least a second. Where the bound molecule stays that long, every collision is assumed to count, less any that a calculated saddle before that state turns back. Otherwise it's the collisions times the chance of its likeliest reaction that leaves its central atom there. It has a range where a product can fall back or carry that atom off, or where the whole molecule, if it ignored its neighbours, would fill most sites but leaves within a second, as the further step that uses that state up takes a second or no time. Where r²SCAN+rVV10 has a by-product leave within that second, its calculated exit is the further step, and gives no range. By our own criterion the inhibitor stays where a lone molecule takes the layer's form within 100 s at 100 Pa, and then can't return to the gas within a second. A form that loses an H to a metal, or an acidic one to a bare metallic nitride's N or a metal's adsorbed O (whose hop to the metal is assumed), stays instead unless it's over 0.2 eV uphill in free energy, with that H adsorbed or gone as H₂ at 0.1 Pa, and always where we lack the H's energy. The layer is then taken to be complete, unless heat removes one of its molecules, or takes one over the top of a scission on a metal (other than a β hydrogen's), within a second, which may only thin it, and the precursor then has no rate. Nor has it where a form that wouldn't last crosses such a top, or loses one of two fragments other than H, sooner than it returns to the gas. Otherwise, where no form stays the surface is taken to be clean, though a few molecules may still break there, and where only another form does, whose layer wasn't calculated, the precursor has no rate. A layer is full by our own cut-off on what a further molecule gains, and a missing molecule's site is as it was before the inhibitor came. Further bonds, cross-links and reactions of a molecule's leftover ligands are left out, and only a few sorts of loss were searched. A form that has given off a by-product is assumed not to return, though on a hydroxylated oxide it might, by taking a neighbouring OH's proton.", "the_inhibitor's_fate": {"Cu(111)": {"r²SCAN+rVV10": ["stays", "stays", "may decompose"], "rev-vdW-DF2": ["stays", "stays", "may decompose"], "optB88-vdW": ["stays", "stays", "thins or decomposes"]}, "SiOCH": {"r²SCAN+rVV10": ["reacts too slowly to stay", "reacts too slowly to stay", "reacts too slowly to stay"], "rev-vdW-DF2": ["reacts too slowly to stay", "reacts too slowly to stay", "reacts too slowly to stay"], "optB88-vdW": ["reacts too slowly to stay", "reacts too slowly to stay", "reacts too slowly to stay"], "HSE06-D3(BJ)": ["reacts too slowly to stay", "reacts too slowly to stay", "reacts too slowly to stay"], "ωB97M-V": ["reacts too slowly to stay", "reacts too slowly to stay", "reacts too slowly to stay"]}}, "log10_of_the_precursor's_uptake_on_Cu(111)_over_that_on_SiOCH": {"without the inhibitor": {"r²SCAN+rVV10": [10.9, "8.8 to 10.2", "5.8 to 11.0"], "rev-vdW-DF2": [6.0, "2.7 to 7.3", "0.8 to 8.3"], "optB88-vdW": ["3.1 to 5.0", "0.7 to 5.3", "-1.4 to 6.6"], "spread": [7.8, 8.1, 7.2]}}, "at_250_C": {"the inhibitor": "By r²SCAN+rVV10, on Cu(111) the inhibitor stays, and on SiOCH it reacts too slowly to stay. On Cu(111) heat breaks up a better-held molecule of the layer in very roughly 10^2 s (C₄H₉S* → C₄H₉* + S*, +1.4 eV), though its fragments lie so high, where its path ended, that they would nearly always rejoin. What that leaves can differ from the calculated gap.", "without the inhibitor": "By r²SCAN+rVV10, on Cu(111) the precursor is taken up by reacting (Ru(tmm)(CO)₃ → Ru(tmm)(CO)₂* + CO*), at very roughly 10^3 s⁻¹, or at about 10^4 s⁻¹ if the product of another path (Ru(tmm)(CO)₃ → Ru(CO)₃* + tmm*), which can fall back, is used up at once. On Cu(111) the top is approximate, so the rate is rough. On SiOCH the precursor is taken up by reacting (O–H* + Ru(tmm)(CO)₃ → O–Ru(CO)₃(tmm·H)*), at about 10^-6 s⁻¹. On SiOCH that reaction may have an easier way than the one that is given, so the rate may be too low. Its calculated uptake is at least tenfold faster on Cu(111) by r²SCAN+rVV10 and rev-vdW-DF2, but left undecided between the two by optB88-vdW."}}, "run_times": {"about": "Measured hours of all the calculations that this pair draws on, most of which other records share. A card is a GPU.", "programs": ["dft", "dft", "PET-MAD-S 1.6.0", "dft-python", "simple-dftd3 1.7"], "r²SCAN+rVV10": {"core_hours": 1741.08, "card_hours": 0.31}, "rev-vdW-DF2": {"core_hours": 239.65}, "optB88-vdW": {"core_hours": 323.6}, "HSE06-D3(BJ)": {"core_hours": 1.93, "card_hours": 0.08}, "ωB97M-V": {"core_hours": 4.57, "card_hours": 0.16}, "searches, and other runs": {"core_hours": 1127.37, "card_hours": 0.21}}}